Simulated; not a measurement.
{"formula": "SrAs2", "space_group": "Pnma", "property": "orbital make-up of the electronic states", "method": {"name": "r²SCAN+rVV10, with Löwdin's projections of the states", "program": "our DFT code", "known_error": "In our tests on 61 crystals, our DFT code and VASP agreed within 0.05 eV on a centre and 1 point on a share nine times in ten, but another choice of orbitals often changes a share by 10 to 60% of itself, and typically moves a centre by 0.1 eV, or by 0.3 for an early metal's d and 0.7 for a metal's p."}, "notes": ["Our DFT code projects the states on free atoms' orbitals, made orthogonal by Löwdin's method, and our own script averages over energy, so counts and shares are approximate.", "A shell's centre is the mean energy of the middle 80% of its filled states, over all its element's atoms, and its marks are the means around their 10% and 90% points. Its count includes its share of the bonds, so a formally empty shell has one too.", "Energies are from the Fermi level, and states are counted down to −17 eV. A shell may have gaps between its marks, so its centre is a mean and needn't be a level. Weight in a distant band can pull a mark far out, and the centre too.", "Densities of states are of both spins, and are converged to about 5%, except beside narrow peaks and in dips. Those at the Fermi level are averaged over about 0.1 eV, so beside a steep edge they take in its tail.", "The rest of the states lies in shells that aren't named, such as most elements' outer s, or in no orbital, as between the atoms. Most metals' empty p shells aren't projected on, so their neighbours' counts and shares take in part of that weight.", "The empty d shell of Sr is projected on for the shares, and not for the counts.", "The d shell of Sr is wide enough to take in part of the neighbours' states, so its weight at the Fermi level can be too high."], "structure": {"cell": {"a": 7.14, "b": 3.842, "c": 11.178}, "sites": [["Sr", "4c", 0.1885, 0.25, 0.124], ["As", "4c", 0.1404, 0.25, 0.4129], ["As", "4c", 0.1672, 0.25, 0.835]], "relaxed_in": "r²SCAN+rVV10", "starting_structure": "a calculated one from the Alexandria database"}, "values": {"filled_shells": {"As 4s": {"electrons_per_atom": 1.7, "centre_eV": -11.01, "lower_mark_eV": -13.3, "upper_mark_eV": -6.6}, "As 4p": {"electrons_per_atom": 3.8, "centre_eV": -3.14, "lower_mark_eV": -6.7, "upper_mark_eV": -1.1}}, "states_at_the_fermi_level_per_eV_per_atom": 0.11, "mean_states_per_eV_per_atom_in_ranges_from_the_fermi_level": {"−1.5 to 0 eV": 0.32, "−0.3 to 0 eV": 0.17, "0 to 0.3 eV": 0.09, "0 to 1.5 eV": 0.37}, "shares_at_the_fermi_level_percent": {"As 4p": 68, "Sr 4d": 18, "As 4s": 10, "the rest": 5}, "states_at_the_fermi_level_per_eV_per_atom_of_its_element": {"Sr 4d": 0.059, "As 4s": 0.017, "As 4p": 0.11}}, "ground_state": {"method": "r²SCAN+rVV10", "program": "our DFT code", "energy_above_hull_meV_per_atom": 26, "magnetic_order": "none"}, "notes_on_the_results": {"notes": ["Within 1.5 eV of the Fermi level the density of states, per eV and atom and averaged over about 0.1 eV, is highest (0.78) at the lower end of that range. Within 1.5 eV of the Fermi level it is lowest (0.085) at +0.10 eV."]}, "run_times": {"this_property": ["Our DFT code, r²SCAN+rVV10 single point with density of states, 2 runs (12 atoms, 180 k-points, 918-point k-mesh for the density of states): 27 to 30 s each on 16 vCPUs (AMD EPYC).", "Of these, the runs added for the analysis of the shells (methods run: r²SCAN+rVV10) used 8.0 vCPU-minutes.", "Of these, the runs added for the analysis of the Fermi level (methods run: r²SCAN+rVV10) used 7.2 vCPU-minutes.", "A calculation may also rest on runs that weren't added for it."]}}